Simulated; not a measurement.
{"formula": "K2NHS2O6", "space_group": "C2/c", "property": "electronic permittivity and Born charges", "method": {"name": "HSE06 perturbation theory, with the ions held, on the structure from r²SCAN", "program": "dft", "known_error": "In our tests of HSE06 on 19 crystals without moments, the electronic permittivity was typically 2% from the measured one, and at worst 35% too low, but no tested crystal was molecular or hydrogen-bonded."}, "notes": ["The indices and the reflectance, at normal incidence, hold well below the gap and above the vibrations, and the polarisability is by Clausius and Mossotti's relation. A single permittivity is a mean over directions, and the single index and the reflectance follow from the mean electronic permittivity. The principal indices are listed lowest first, and the birefringence is their spread.", "Tensors have x along a and y in the plane of a and b, and a Born tensor is that of the atom at its site's listed position, with a row for each direction of the field. An element's sites are numbered in the structure's order.", "The remaining notes are on the crystal's structure and ground state.", "A real form can lie above another if it is made at high pressure or temperature. DFT can also misrank two forms, as r²SCAN puts rutile above anatase, and hcp Co above bcc.", "The gap in r²SCAN is typically 20 to 30% too narrow, by our tests."], "caution": "Some of these results are doubtful; see the notes after them.", "structure": {"cell": {"a": 12.408, "b": 7.608, "c": 7.069, "beta": 89.83}, "sites": [["K", "8f", 0.1568, 0.1355, 0.3615], ["N", "4e", 0, 0.5797, 0.25], ["H", "4e", 0, 0.4467, 0.25], ["S", "8f", 0.0996, 0.3245, 0.8674], ["O", "8f", 0.0536, 0.2351, 0.032], ["O", "8f", 0.1481, 0.1983, 0.7369], ["O", "8f", 0.1694, 0.4714, 0.9136]], "relaxed_in": "r²SCAN", "starting_structure": "a measured one from the Crystallography Open Database"}, "values": {"electronic_permittivity": 2.27, "refractive_index": 1.51, "principal_refractive_indices": [1.493, 1.5, 1.527], "birefringence": 0.033, "reflectance_below_the_gap": 0.041, "electronic_polarisability_Å3_per_formula_unit": 11.8, "electronic_permittivity_tensor": [[2.3, 0, 0.04], [0, 2.23, 0], [0.04, 0, 2.28]], "born_charges_e": [{"site": "K", "mean": 1.26, "tensor": [[1.25, -0.09, -0.07], [-0.12, 1.29, 0.02], [-0.04, -0.03, 1.24]]}, {"site": "N", "mean": -1.46, "tensor": [[-1.8, 0, -0.66], [0, -1.15, 0], [-0.65, 0, -1.43]]}, {"site": "H", "mean": 0.38, "tensor": [[0.14, 0, -0.19], [0, 0.52, 0], [-0.23, 0, 0.47]]}, {"site": "S", "mean": 3.24, "tensor": [[3.31, -0.45, 0.13], [0, 2.98, 0.15], [0.11, -0.34, 3.41]]}, {"site": "O1", "mean": -1.34, "tensor": [[-1.07, -0.01, 0.21], [-0.11, -1.14, 0.27], [0.35, 0.51, -1.82]]}, {"site": "O2", "mean": -1.32, "tensor": [[-1.22, 0.48, 0.36], [0.3, -1.41, -0.44], [0.24, -0.28, -1.35]]}, {"site": "O3", "mean": -1.29, "tensor": [[-1.45, -0.49, -0.2], [-0.44, -1.42, -0.19], [-0.22, -0.23, -1.0]]}]}, "ground_state": {"method": "r²SCAN", "program": "dft", "energy_above_hull_meV_per_atom": 55, "magnetic_order": "none"}, "notes_on_the_results": {"notes": ["The structure's stability wasn't tested in HSE06. In r²SCAN a vibration at Γ is imaginary, at 399i cm⁻¹.", "The remaining notes are on the crystal's structure and ground state.", "Another structure of this formula, one from the Materials Project in space group Cc, lies 7 meV per atom below the crystal."]}, "run_times": {"this_property": ["HSE06 single point (24 atoms, 9 k-points): 11 s on 16 vCPUs (AMD EPYC).", "HSE06 DFPT permittivity and Born charges with their ground state (24 atoms, 9 k-points, further k-points of its own for the field's response): 57 s on 16 vCPUs (AMD EPYC).", "Together these used 18 vCPU-minutes."]}}